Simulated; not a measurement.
{"material": "amorphous Al₀.₅Si₀.₅O₁.₂₇N₀.₃₂ on InAlAs₂", "family": "amorphous insulators on silicon, germanium and other cubic channels", "design": {"channel": "InAlAs2", "host": "Al", "guest": "Si", "share": 0.5, "nitrogen": 0.2}, "what": "one periodic stack of amorphous Al₀.₅Si₀.₅O₁.₂₇N₀.₃₂ and InAlAs₂(001), with two interfaces", "formula": "Al57In24As40N23O93Si33", "method": "A stack is periodic, with two abrupt interfaces on InAlAs₂(001), and has no native oxide, interlayer, hydrogen or fixed charge. Both of the channel's faces end in Al and In. The insulator has just enough extra anions to take the electrons of the faces' cut bonds. The channel is an unstrained, ordered cell of eight atoms, and not a random alloy. The insulator was melted and quenched between the faces by the learned potential PET-MAD, with every mass set to 25 u, under restraints that keep the channel whole, its back bonds free of anions, the anions apart and the film unpolarised. Then r²SCAN relaxed it for up to about eight steps at one k-point, with the channel's inner planes held, and lined up the two sides by the potentials at their atoms. The insulator's edges are medians over 6 cells of the glass alone, which PET-MAD quenched and r²SCAN relaxed. They are from PBE0 with 1/ε∞ of exact exchange, in one snapshot of PET-MAD's zero-point and 300 K vibrations. The channel's edges are HSE06's at r²SCAN's lattice, with the valence edge raised as spin–orbit coupling raises r²SCAN's. The code is our DFT code, but for the channel's lattice and spin–orbit shift and the glass's ε∞, which are VASP's.", "check_against_measurements": {"summary": "This method failed its check, against internal photoemission from one group on 12 channels and photoemission from seven groups on silicon. Between channels, a change in the insulator's conduction edge over the channel's valence edge was 0.68 eV off (root mean square), where 0.5 was allowed and predicting no change gives 0.70. A change of insulator was 0.69 eV off for electrons, against 0.64, and 0.87 for holes, against 0.92. Without silica, both were about twice as far off as predicting no change. Against internal photoemission, the conduction edges of insulators other than silica lay 0.5 eV too low on silicon, on average, and 0.5 eV too high on germanium. Barriers for holes were 0.7 eV too high on average, and Al₂O₃'s and HfO₂'s on silicon 0.9 to 2.3 eV too high. Nine of the alloy channels weren't compared, SiGe among them. The channel's gap, which the barrier for electrons subtracts, is unchecked, as are the density, the permittivity and the bonds.", "properties": {}}, "caveats": ["The potential feels no long-range field, and it sets where the ions near the interface end up, and so the interface's dipole. Melting eight pairs again in r²SCAN moved their mean barriers by up to 0.7 eV, and the standard errors leave that out.", "A stack has a gap if r²SCAN gives it over 0.3 eV at its one k-point. The others are averaged in, and the mean is unsound if they are the majority.", "By our own rule, a cell is partly crystallised if its cations' strongest Bragg peak is over half a perfect crystal's. Glassy ones have 0.15 to 0.4 of it, and some lie between.", "The hybrid's gaps of these glasses can miss those of real films by about 2 eV either way. Silica's is 9.9 eV against a measured 8.9 (Afanas'ev and Stesmans, 2000)."], "against_photoemission": "This very pair wasn't compared. In the check's Al₂O₃ on InAlAs₂, the insulator's conduction edge over the channel's valence edge is 0.50 eV below one group's measured value, and the barrier for holes is 1.56 eV above what follows from that group's gap of the insulator. Nitrogen moves the valence edge, and this design may miss by another amount.", "this_stack": {"electron_barrier_ev": 2.226, "hole_barrier_ev": 3.308, "r2scan_gap_at_one_k_point_ev": 1.222}, "mean_of_all_stacks": {"electron_barrier_ev": 2.315, "hole_barrier_ev": 3.218, "percent_with_a_gap": 100.0}, "partly_crystallised": false, "strongest_bragg_peak_of_the_cations": 0.185, "mean_atom_of_the_channel_faces": {"bonds_to_insulator_anions": 2.188, "bonds_to_insulator_cations": 0.375, "bonds_along_the_face": 0.0, "share_with_under_four_bonds": 0.0}, "largest_force_left_ev_angstrom": 0.059, "quench_ps": 13.8, "structure_from_learned_potential": {"lattice_angstrom": [[11.771, 0.0, 0.0], [0.0, 11.771, 0.0], [0.0, 0.0, 33.157]], "sites_fractional": [["Al", 0.9792, 0.9608, 0.4327], ["In", 0.2202, 0.231, 0.4389], ["Al", 0.017, 0.4837, 0.4447], ["In", 0.2921, 0.7994, 0.4437], ["Al", 0.4724, 0.0304, 0.4463], ["In", 0.7438, 0.2439, 0.4473], ["Al", 0.4371, 0.4668, 0.4637], ["In", 0.7521, 0.7414, 0.4449], ["As", 0.1036, 0.364, 0.393], ["As", 0.3719, 0.1271, 0.3927], ["As", 0.1195, 0.8563, 0.395], ["As", 0.3918, 0.6227, 0.4071], ["As", 0.6051, 0.3775, 0.4046], ["As", 0.8766, 0.1168, 0.3983], ["As", 0.6051, 0.8776, 0.4066], ["As", 0.8889, 0.6129, 0.4021], ["Al", 0.9899, 0.2412, 0.3526], ["In", 0.2436, 0.9934, 0.3523], ["Al", 0.9945, 0.7384, 0.3544], ["In", 0.2513, 0.5029, 0.3578], ["Al", 0.5011, 0.2524, 0.3555], ["In", 0.7384, 0.9898, 0.3557], ["Al", 0.5009, 0.7473, 0.3585], ["In", 0.7465, 0.4929, 0.3574], ["As", 0.1142, 0.125, 0.3106], ["As", 0.3858, 0.375, 0.3106], ["As", 0.1142, 0.625, 0.3106], ["As", 0.3858, 0.875, 0.3106], ["As", 0.6142, 0.125, 0.3106], ["As", 0.8858, 0.375, 0.3106], ["As", 0.6142, 0.625, 0.3106], ["As", 0.8858, 0.875, 0.3106], ["Al", 0.0, 0.0, 0.2663], ["In", 0.25, 0.25, 0.2663], ["Al", 0.0, 0.5, 0.2663], ["In", 0.25, 0.75, 0.2663], ["Al", 0.5, 0.0, 0.2663], ["In", 0.75, 0.25, 0.2663], ["Al", 0.5, 0.5, 0.2663], ["In", 0.75, 0.75, 0.2663], ["As", 0.1142, 0.375, 0.2219], ["As", 0.3858, 0.125, 0.2219], ["As", 0.1142, 0.875, 0.2219], ["As", 0.3858, 0.625, 0.2219], ["As", 0.6142, 0.375, 0.2219], ["As", 0.8858, 0.125, 0.2219], ["As", 0.6142, 0.875, 0.2219], ["As", 0.8858, 0.625, 0.2219], ["Al", 0.0, 0.25, 0.1775], ["In", 0.25, 0.0, 0.1775], ["Al", 0.0, 0.75, 0.1775], ["In", 0.25, 0.5, 0.1775], ["Al", 0.5, 0.25, 0.1775], ["In", 0.75, 0.0, 0.1775], ["Al", 0.5, 0.75, 0.1775], ["In", 0.75, 0.5, 0.1775], ["As", 0.1142, 0.125, 0.1331], ["As", 0.3858, 0.375, 0.1331], ["As", 0.1142, 0.625, 0.1331], ["As", 0.3858, 0.875, 0.1331], ["As", 0.6142, 0.125, 0.1331], ["As", 0.8858, 0.375, 0.1331], ["As", 0.6142, 0.625, 0.1331], ["As", 0.8858, 0.875, 0.1331], ["Al", 0.9994, 0.0058, 0.0863], ["In", 0.2391, 0.2531, 0.0881], ["Al", 0.9967, 0.5107, 0.0876], ["In", 0.2424, 0.7587, 0.0865], ["Al", 0.4957, 0.0064, 0.0889], ["In", 0.7547, 0.2481, 0.089], ["Al", 0.5052, 0.4963, 0.0936], ["In", 0.7451, 0.7637, 0.0869], ["As", 0.1099, 0.3855, 0.0421], ["As", 0.3883, 0.1423, 0.0455], ["As", 0.1342, 0.9132, 0.0427], ["As", 0.4029, 0.6285, 0.0542], ["As", 0.6308, 0.3937, 0.0505], ["As", 0.8861, 0.1409, 0.0361], ["As", 0.6034, 0.8868, 0.0381], ["As", 0.9016, 0.6569, 0.0423], ["Al", 0.9615, 0.3136, 0.9952], ["In", 0.3478, 0.9731, 0.9949], ["Al", 0.0607, 0.7609, 0.0005], ["In", 0.2816, 0.497, 0.0098], ["Al", 0.5013, 0.2909, 0.0073], ["In", 0.7133, 0.049, 0.9975], ["Al", 0.4928, 0.7335, 0.998], ["In", 0.7289, 0.5613, 0.0092], ["O", 0.7055, 0.7199, 0.5807], ["O", 0.2698, 0.7269, 0.8116], ["O", 0.8085, 0.1099, 0.7793], ["Al", 0.9564, 0.6751, 0.8422], ["N", 0.1749, 0.2122, 0.5864], ["O", 0.3661, 0.6951, 0.8814], ["Si", 0.0198, 0.2209, 0.585], ["N", 0.231, 0.9761, 0.6338], ["Si", 0.7051, 0.705, 0.6291], ["Al", 0.5599, 0.5499, 0.8621], ["Si", 0.5179, 0.3402, 0.6184], ["N", 0.3634, 0.5392, 0.6682], ["Si", 0.0943, 0.239, 0.8252], ["N", 0.3738, 0.9413, 0.4718], ["O", 0.0174, 0.2546, 0.7865], ["O", 0.2494, 0.0009, 0.5445], ["Si", 0.2568, 0.049, 0.6769], ["O", 0.1785, 0.6638, 0.0075], ["Si", 0.7227, 0.0695, 0.8176], ["O", 0.8262, 0.9772, 0.6083], ["O", 0.7835, 0.9878, 0.8574], ["Al", 0.0742, 0.7715, 0.6787], ["Al", 0.3711, 0.9578, 0.8949], ["N", 0.1553, 0.2146, 0.4959], ["N", 0.0073, 0.0859, 0.5646], ["O", 0.944, 0.4274, 0.485], ["Si", 0.3298, 0.9151, 0.5192], ["Si", 0.2536, 0.8312, 0.627], ["O", 0.3555, 0.0255, 0.7939], ["O", 0.8542, 0.7763, 0.7336], ["O", 0.9637, 0.914, 0.8988], ["Si", 0.866, 0.0387, 0.5684], ["Al", 0.5091, 0.5559, 0.6619], ["O", 0.1333, 0.1105, 0.8282], ["O", 0.3807, 0.2358, 0.5306], ["O", 0.0925, 0.8062, 0.7319], ["Al", 0.099, 0.8542, 0.9013], ["O", 0.7475, 0.5751, 0.7884], ["Al", 0.9743, 0.7068, 0.7466], ["N", 0.5921, 0.6384, 0.9703], ["Al", 0.8555, 0.8506, 0.6894], ["N", 0.5006, 0.6149, 0.8129], ["Al", 0.5324, 0.4941, 0.9509], ["O", 0.0089, 0.5268, 0.606], ["Si", 0.4526, 0.2587, 0.4909], ["Al", 0.7913, 0.4653, 0.8338], ["O", 0.2084, 0.3862, 0.64], ["O", 0.2241, 0.9257, 0.8798], ["Al", 0.2367, 0.2679, 0.5372], ["O", 0.2447, 0.5697, 0.6017], ["Si", 0.3093, 0.4764, 0.6278], ["O", 0.3723, 0.3282, 0.4573], ["O", 0.0216, 0.4034, 0.6957], ["O", 0.8936, 0.1597, 0.9067], ["O", 0.1737, 0.557, 0.7242], ["Si", 0.2136, 0.5244, 0.505], ["O", 0.0056, 0.6424, 0.688], ["O", 0.1472, 0.5288, 0.4632], ["O", 0.9104, 0.5406, 0.8465], ["O", 0.8423, 0.393, 0.6336], ["O", 0.8822, 0.2157, 0.7166], ["N", 0.0153, 0.2406, 0.6358], ["Al", 0.5943, 0.2939, 0.8478], ["O", 0.2331, 0.507, 0.8799], ["Si", 0.4301, 0.5476, 0.7704], ["Si", 0.2461, 0.724, 0.9676], ["O", 0.0257, 0.29, 0.9497], ["O", 0.846, 0.4027, 0.9832], ["O", 0.6552, 0.4124, 0.9435], ["O", 0.4708, 0.8411, 0.7018], ["O", 0.3485, 0.4449, 0.7807], ["O", 0.5319, 0.3753, 0.4973], ["N", 0.6515, 0.4322, 0.8514], ["O", 0.8539, 0.7767, 0.8476], ["Si", 0.7228, 0.6238, 0.5443], ["O", 0.4385, 0.4076, 0.9817], ["Al", 0.7208, 0.9783, 0.644], ["Si", 0.8762, 0.5089, 0.6065], ["Si", 0.8424, 0.87, 0.8822], ["N", 0.6969, 0.1802, 0.8474], ["O", 0.8577, 0.3761, 0.9037], ["N", 0.437, 0.017, 0.94], ["O", 0.786, 0.4334, 0.7088], ["O", 0.7932, 0.1592, 0.5696], ["Si", 0.1085, 0.9388, 0.748], ["Al", 0.1959, 0.3674, 0.8757], ["Si", 0.3326, 0.5771, 0.9007], ["O", 0.5904, 0.0731, 0.5651], ["O", 0.9981, 0.7985, 0.5294], ["O", 0.8252, 0.5376, 0.5628], ["Al", 0.239, 0.0145, 0.8327], ["O", 0.7558, 0.3403, 0.5103], ["O", 0.618, 0.5374, 0.5436], ["Si", 0.1614, 0.2592, 0.6365], ["N", 0.3867, 0.6556, 0.74], ["O", 0.7537, 0.8158, 0.652], ["Al", 0.8668, 0.067, 0.7287], ["Al", 0.8251, 0.4865, 0.7541], ["O", 0.4362, 0.8846, 0.5492], ["O", 0.5115, 0.2114, 0.9017], ["N", 0.2143, 0.0079, 0.7242], ["O", 0.3487, 0.0882, 0.8664], ["N", 0.6123, 0.3027, 0.5811], ["Si", 0.1455, 0.7711, 0.8158], ["O", 0.3874, 0.801, 0.6262], ["O", 0.7509, 0.6849, 0.5032], ["O", 0.8216, 0.3737, 0.7895], ["Si", 0.6186, 0.6093, 0.7777], ["Al", 0.5264, 0.952, 0.5798], ["Al", 0.9274, 0.3103, 0.6741], ["Si", 0.4992, 0.8162, 0.6542], ["Si", 0.7898, 0.4413, 0.9392], ["O", 0.3375, 0.2308, 0.7588], ["O", 0.9878, 0.0, 0.7455], ["Si", 0.6646, 0.1709, 0.5874], ["O", 0.4452, 0.887, 0.8551], ["N", 0.0566, 0.301, 0.8694], ["O", 0.7649, 0.8245, 0.9197], ["O", 0.2958, 0.285, 0.9005], ["Al", 0.6981, 0.6894, 0.9257], ["O", 0.6268, 0.6637, 0.8823], ["O", 0.8409, 0.9591, 0.5296], ["O", 0.9084, 0.203, 0.4917], ["O", 0.7868, 0.9896, 0.6941], ["Al", 0.4075, 0.7443, 0.8327], ["O", 0.464, 0.2246, 0.6379], ["Al", 0.3335, 0.0894, 0.7463], ["Si", 0.39, 0.2184, 0.8756], ["O", 0.2945, 0.5989, 0.9485], ["O", 0.3981, 0.0679, 0.6932], ["Al", 0.2829, 0.6286, 0.7002], ["O", 0.0887, 0.7497, 0.8613], ["O", 0.4073, 0.4109, 0.6016], ["Al", 0.0368, 0.1235, 0.5034], ["N", 0.5862, 0.4299, 0.6513], ["O", 0.7869, 0.5891, 0.6382], ["Al", 0.6342, 0.3929, 0.5365], ["Si", 0.0478, 0.526, 0.7114], ["Si", 0.4803, 0.7635, 0.742], ["N", 0.1277, 0.7898, 0.9497], ["O", 0.9592, 0.5506, 0.7505], ["O", 0.6643, 0.1278, 0.6374], ["O", 0.4567, 0.5068, 0.9032], ["O", 0.6152, 0.0059, 0.7988], ["Al", 0.1695, 0.0462, 0.5845], ["O", 0.6732, 0.0704, 0.9307], ["O", 0.8812, 0.8608, 0.4585], ["O", 0.457, 0.8304, 0.7837], ["Al", 0.1294, 0.52, 0.5766], ["N", 0.0343, 0.9866, 0.4823], ["O", 0.1395, 0.6138, 0.5343], ["O", 0.9812, 0.8697, 0.6635], ["Al", 0.7287, 0.453, 0.6626], ["O", 0.556, 0.5054, 0.7521], ["O", 0.5681, 0.1806, 0.9802], ["N", 0.3637, 0.8009, 0.9778], ["O", 0.0346, 0.7064, 0.7958], ["N", 0.5564, 0.9424, 0.6353], ["Al", 0.512, 0.0962, 0.655], ["O", 0.1921, 0.4194, 0.5394], ["O", 0.6121, 0.7198, 0.7486], ["O", 0.147, 0.9067, 0.7979], ["Al", 0.4815, 0.9562, 0.8094], ["Al", 0.881, 0.2497, 0.7708], ["O", 0.2497, 0.8004, 0.5098], ["O", 0.9607, 0.3213, 0.5571], ["Si", 0.8952, 0.3273, 0.5126], ["Si", 0.3437, 0.3146, 0.7965], ["O", 0.8001, 0.5798, 0.9395], ["O", 0.3471, 0.5372, 0.4978], ["N", 0.4413, 0.2823, 0.833], ["Al", 0.765, 0.1139, 0.8907], ["O", 0.218, 0.7511, 0.6676], ["N", 0.5747, 0.6914, 0.6502], ["Si", 0.9399, 0.8957, 0.5029], ["O", 0.218, 0.3169, 0.8215], ["O", 0.5271, 0.1525, 0.4733], ["Si", 0.9616, 0.2782, 0.9065], ["Al", 0.1357, 0.7627, 0.541], ["O", 0.2199, 0.1801, 0.67], ["Si", 0.5393, 0.1155, 0.9373], ["O", 0.1733, 0.7999, 0.59]]}, "structure_after_r2scan": {"lattice_angstrom": [[11.771, 0.0, 0.0], [0.0, 11.771, 0.0], [0.0, 0.0, 33.157]], "sites_fractional": [["Al", 0.977, 0.9554, 0.4325], ["In", 0.2179, 0.2264, 0.4397], ["Al", 0.0143, 0.4785, 0.4463], ["In", 0.2862, 0.7888, 0.4438], ["Al", 0.4668, 0.0223, 0.4467], ["In", 0.7493, 0.2402, 0.4462], ["Al", 0.4355, 0.4573, 0.4657], ["In", 0.7483, 0.7353, 0.447], ["As", 0.1029, 0.3622, 0.394], ["As", 0.3699, 0.1238, 0.3931], ["As", 0.1181, 0.8511, 0.3951], ["As", 0.392, 0.617, 0.4078], ["As", 0.6047, 0.3735, 0.4061], ["As", 0.8774, 0.1136, 0.3975], ["As", 0.6029, 0.8725, 0.4076], ["As", 0.8875, 0.6103, 0.4034], ["Al", 0.99, 0.2408, 0.3526], ["In", 0.241, 0.9905, 0.3528], ["Al", 0.9918, 0.7361, 0.3546], ["In", 0.2502, 0.5008, 0.3584], ["Al", 0.4993, 0.2503, 0.3561], ["In", 0.7356, 0.9867, 0.3561], ["Al", 0.4987, 0.7448, 0.3588], ["In", 0.7448, 0.4909, 0.3582], ["As", 0.1142, 0.125, 0.3106], ["As", 0.3858, 0.375, 0.3106], ["As", 0.1142, 0.625, 0.3106], ["As", 0.3858, 0.875, 0.3106], ["As", 0.6142, 0.125, 0.3106], ["As", 0.8858, 0.375, 0.3106], ["As", 0.6142, 0.625, 0.3106], ["As", 0.8858, 0.875, 0.3106], ["Al", 0.0, 0.0, 0.2663], ["In", 0.25, 0.25, 0.2663], ["Al", 0.0, 0.5, 0.2663], ["In", 0.25, 0.75, 0.2663], ["Al", 0.5, 0.0, 0.2663], ["In", 0.75, 0.25, 0.2663], ["Al", 0.5, 0.5, 0.2663], ["In", 0.75, 0.75, 0.2663], ["As", 0.1142, 0.375, 0.2219], ["As", 0.3858, 0.125, 0.2219], ["As", 0.1142, 0.875, 0.2219], ["As", 0.3858, 0.625, 0.2219], ["As", 0.6142, 0.375, 0.2219], ["As", 0.8858, 0.125, 0.2219], ["As", 0.6142, 0.875, 0.2219], ["As", 0.8858, 0.625, 0.2219], ["Al", 0.0, 0.25, 0.1775], ["In", 0.25, 0.0, 0.1775], ["Al", 0.0, 0.75, 0.1775], ["In", 0.25, 0.5, 0.1775], ["Al", 0.5, 0.25, 0.1775], ["In", 0.75, 0.0, 0.1775], ["Al", 0.5, 0.75, 0.1775], ["In", 0.75, 0.5, 0.1775], ["As", 0.1142, 0.125, 0.1331], ["As", 0.3858, 0.375, 0.1331], ["As", 0.1142, 0.625, 0.1331], ["As", 0.3858, 0.875, 0.1331], ["As", 0.6142, 0.125, 0.1331], ["As", 0.8858, 0.375, 0.1331], ["As", 0.6142, 0.625, 0.1331], ["As", 0.8858, 0.875, 0.1331], ["Al", 0.0027, 0.0032, 0.0859], ["In", 0.2415, 0.2508, 0.0885], ["Al", 0.9976, 0.5082, 0.087], ["In", 0.2445, 0.7568, 0.0872], ["Al", 0.4962, 0.0051, 0.0885], ["In", 0.7565, 0.2459, 0.0888], ["Al", 0.5063, 0.4954, 0.0928], ["In", 0.7471, 0.7602, 0.0868], ["As", 0.1083, 0.3791, 0.0412], ["As", 0.3862, 0.1373, 0.0445], ["As", 0.1356, 0.9063, 0.0408], ["As", 0.4031, 0.6268, 0.0524], ["As", 0.6297, 0.3887, 0.0492], ["As", 0.8872, 0.1374, 0.0348], ["As", 0.6, 0.8792, 0.0374], ["As", 0.8998, 0.6515, 0.0401], ["Al", 0.9624, 0.3069, 0.9931], ["In", 0.3417, 0.9648, 0.9943], ["Al", 0.061, 0.7515, 0.9989], ["In", 0.2797, 0.4916, 0.0097], ["Al", 0.4988, 0.285, 0.0066], ["In", 0.711, 0.043, 0.9988], ["Al", 0.4914, 0.7263, 0.9943], ["In", 0.7259, 0.5541, 0.0075], ["O", 0.6898, 0.7069, 0.5843], ["O", 0.2674, 0.7153, 0.8112], ["O", 0.8057, 0.0972, 0.7792], ["Al", 0.9527, 0.6634, 0.8406], ["N", 0.1693, 0.1987, 0.5866], ["O", 0.3665, 0.6817, 0.8789], ["Si", 0.0146, 0.2089, 0.5859], ["N", 0.2277, 0.9655, 0.6338], ["Si", 0.6927, 0.6901, 0.6327], ["Al", 0.5643, 0.5394, 0.8581], ["Si", 0.5204, 0.3327, 0.622], ["N", 0.362, 0.5182, 0.673], ["Si", 0.0951, 0.2287, 0.8224], ["N", 0.3675, 0.9318, 0.471], ["O", 0.0194, 0.2421, 0.7835], ["O", 0.2437, 0.9895, 0.5444], ["Si", 0.2526, 0.0408, 0.6766], ["O", 0.1783, 0.6546, 0.0051], ["Si", 0.7203, 0.06, 0.8177], ["O", 0.8186, 0.9607, 0.6075], ["O", 0.7817, 0.9775, 0.8566], ["Al", 0.069, 0.7577, 0.6785], ["Al", 0.3687, 0.946, 0.8955], ["N", 0.1497, 0.2097, 0.4962], ["N", 0.0019, 0.0737, 0.5654], ["O", 0.9373, 0.4171, 0.4845], ["Si", 0.3252, 0.9053, 0.5187], ["Si", 0.2492, 0.8204, 0.6269], ["O", 0.3513, 0.015, 0.7933], ["O", 0.8512, 0.7621, 0.7338], ["O", 0.9611, 0.9043, 0.8969], ["Si", 0.8608, 0.0258, 0.5686], ["Al", 0.5105, 0.5358, 0.6788], ["O", 0.1343, 0.1009, 0.8265], ["O", 0.3754, 0.2255, 0.5315], ["O", 0.0892, 0.7952, 0.7312], ["Al", 0.0963, 0.8443, 0.9001], ["O", 0.7392, 0.5695, 0.7791], ["Al", 0.9712, 0.6917, 0.7461], ["N", 0.5912, 0.6292, 0.9672], ["Al", 0.8495, 0.8362, 0.6897], ["N", 0.5029, 0.6019, 0.8077], ["Al", 0.5305, 0.4838, 0.9487], ["O", 0.0082, 0.5234, 0.6078], ["Si", 0.4486, 0.2492, 0.4922], ["Al", 0.8049, 0.4247, 0.8436], ["O", 0.2036, 0.3799, 0.6346], ["O", 0.2215, 0.9157, 0.8789], ["Al", 0.2319, 0.2582, 0.5382], ["O", 0.2529, 0.5657, 0.6045], ["Si", 0.3152, 0.4676, 0.6296], ["O", 0.3699, 0.3205, 0.4584], ["O", 0.0288, 0.3881, 0.6964], ["O", 0.8919, 0.1514, 0.9064], ["O", 0.1721, 0.5466, 0.7262], ["Si", 0.2114, 0.5155, 0.5079], ["O", 0.004, 0.6273, 0.6899], ["O", 0.1426, 0.5222, 0.4665], ["O", 0.9061, 0.5291, 0.8435], ["O", 0.8431, 0.3856, 0.6338], ["O", 0.8811, 0.2006, 0.7168], ["N", 0.0116, 0.2324, 0.6365], ["Al", 0.5911, 0.2822, 0.8502], ["O", 0.2336, 0.4947, 0.8782], ["Si", 0.4226, 0.5444, 0.7672], ["Si", 0.2452, 0.7145, 0.9652], ["O", 0.0258, 0.2885, 0.9466], ["O", 0.8466, 0.3929, 0.9786], ["O", 0.6531, 0.4011, 0.9413], ["O", 0.4534, 0.8383, 0.701], ["O", 0.354, 0.4336, 0.7783], ["O", 0.5292, 0.3638, 0.4991], ["N", 0.6535, 0.4191, 0.8507], ["O", 0.8518, 0.7665, 0.8457], ["Si", 0.7168, 0.6174, 0.5466], ["O", 0.4367, 0.4002, 0.9799], ["Al", 0.716, 0.963, 0.6442], ["Si", 0.8753, 0.5044, 0.6084], ["Si", 0.8402, 0.8588, 0.8806], ["N", 0.698, 0.1716, 0.8475], ["O", 0.8526, 0.3665, 0.8981], ["N", 0.4326, 0.0125, 0.9396], ["O", 0.7976, 0.4114, 0.7097], ["O", 0.7887, 0.1464, 0.5705], ["Si", 0.1051, 0.927, 0.7477], ["Al", 0.1939, 0.3562, 0.874], ["Si", 0.3338, 0.5648, 0.8989], ["O", 0.5834, 0.0651, 0.5666], ["O", 0.9955, 0.788, 0.5272], ["O", 0.8232, 0.5363, 0.5652], ["Al", 0.2373, 0.0029, 0.8322], ["O", 0.7531, 0.3322, 0.5126], ["O", 0.6162, 0.5271, 0.5433], ["Si", 0.1575, 0.2509, 0.636], ["N", 0.3746, 0.6555, 0.7398], ["O", 0.7455, 0.8032, 0.6533], ["Al", 0.8636, 0.0531, 0.7285], ["Al", 0.8254, 0.4691, 0.7569], ["O", 0.433, 0.8764, 0.5482], ["O", 0.5106, 0.2031, 0.9003], ["N", 0.2088, 0.9997, 0.7238], ["O", 0.3495, 0.0758, 0.8653], ["N", 0.6137, 0.2944, 0.5842], ["Si", 0.143, 0.7593, 0.8152], ["O", 0.3823, 0.7876, 0.6255], ["O", 0.7452, 0.6842, 0.5064], ["O", 0.8238, 0.3567, 0.7926], ["Si", 0.6149, 0.6094, 0.7706], ["Al", 0.5209, 0.9418, 0.5801], ["Al", 0.9253, 0.3015, 0.676], ["Si", 0.4916, 0.8019, 0.6549], ["Si", 0.786, 0.4323, 0.9363], ["O", 0.3379, 0.2205, 0.7579], ["O", 0.9838, 0.9867, 0.7458], ["Si", 0.661, 0.1602, 0.5891], ["O", 0.4428, 0.876, 0.8554], ["N", 0.0531, 0.2917, 0.8662], ["O", 0.7615, 0.8141, 0.9176], ["O", 0.2905, 0.2707, 0.8991], ["Al", 0.6935, 0.6797, 0.9223], ["O", 0.6211, 0.6576, 0.8789], ["O", 0.8371, 0.9494, 0.5289], ["O", 0.9039, 0.1945, 0.492], ["O", 0.7829, 0.976, 0.6943], ["Al", 0.4064, 0.7347, 0.8314], ["O", 0.4645, 0.2153, 0.6397], ["Al", 0.3293, 0.0791, 0.7458], ["Si", 0.3873, 0.2066, 0.8746], ["O", 0.2947, 0.5891, 0.9463], ["O", 0.3939, 0.059, 0.6931], ["Al", 0.2763, 0.6177, 0.6994], ["O", 0.0849, 0.7387, 0.8605], ["O", 0.412, 0.4025, 0.6033], ["Al", 0.033, 0.1164, 0.5036], ["N", 0.5864, 0.4172, 0.6568], ["O", 0.7822, 0.5792, 0.6412], ["Al", 0.6315, 0.3822, 0.5386], ["Si", 0.0479, 0.5105, 0.7135], ["Si", 0.4677, 0.7635, 0.7413], ["N", 0.1259, 0.7803, 0.9482], ["O", 0.959, 0.5342, 0.7519], ["O", 0.6609, 0.1131, 0.6386], ["O", 0.4577, 0.4951, 0.9003], ["O", 0.6105, 0.9993, 0.7994], ["Al", 0.1641, 0.034, 0.5846], ["O", 0.6699, 0.0619, 0.93], ["O", 0.8784, 0.8552, 0.4574], ["O", 0.4513, 0.824, 0.7845], ["Al", 0.1353, 0.5102, 0.5815], ["N", 0.0317, 0.9802, 0.482], ["O", 0.1402, 0.6037, 0.5381], ["O", 0.9738, 0.8524, 0.6628], ["Al", 0.731, 0.4392, 0.6647], ["O", 0.544, 0.5156, 0.7391], ["O", 0.5659, 0.1752, 0.9792], ["N", 0.3628, 0.7937, 0.9736], ["O", 0.0331, 0.6943, 0.7949], ["N", 0.5516, 0.928, 0.6356], ["Al", 0.5079, 0.0844, 0.6553], ["O", 0.1923, 0.4103, 0.5423], ["O", 0.6022, 0.7257, 0.7454], ["O", 0.1443, 0.8948, 0.7974], ["Al", 0.4774, 0.9496, 0.8106], ["Al", 0.8802, 0.2348, 0.7706], ["O", 0.2454, 0.7898, 0.5097], ["O", 0.958, 0.3101, 0.5576], ["Si", 0.8915, 0.3184, 0.5135], ["Si", 0.3444, 0.3045, 0.7954], ["O", 0.7972, 0.5694, 0.934], ["O", 0.3443, 0.5283, 0.4989], ["N", 0.4393, 0.2719, 0.8324], ["Al", 0.7634, 0.102, 0.8908], ["O", 0.2127, 0.7381, 0.667], ["N", 0.5657, 0.6754, 0.6561], ["Si", 0.9375, 0.8883, 0.5021], ["O", 0.2174, 0.3084, 0.8196], ["O", 0.5199, 0.1428, 0.4739], ["Si", 0.9622, 0.2677, 0.9042], ["Al", 0.1314, 0.7527, 0.5412], ["O", 0.2191, 0.1732, 0.6693], ["Si", 0.537, 0.108, 0.937], ["O", 0.1666, 0.7917, 0.5903]]}, "definitions": "The barrier for holes is the channel's valence edge less the insulator's, and that for electrons is the insulator's conduction edge less the channel's. By our own rule, the glass's valence edge passes over one filled level for every 20 anions, which in oxides usually puts it 0.2 to 0.7 eV under the highest, and with nitrogen can put it further. Its conduction edge passes over up to as many empty levels that are spread over fewer than ten atoms.", "run_times": ["r²SCAN and HSE06 on the channel's crystal in our DFT code (8 atoms): 322 s on 16 vCPUs (Intel Xeon).", "melt, quench and vibrations of the glass with PET-MAD, 6 runs (124 atoms): 2,225 to 3,241 s each on 4 vCPUs (AMD EPYC).", "r²SCAN relaxation of the glass in our DFT code, 6 runs (124 atoms): 115 to 308 s each on 16 vCPUs (AMD EPYC, Intel Xeon).", "levels of the glass in our DFT code, once with HSE06 and twice with dielectric-dependent PBE0, 6 runs (124 atoms): 202 to 381 s each on 16 vCPUs (AMD EPYC, Intel Xeon).", "melt and quench of the insulator on the channel with PET-MAD, 10 runs (270 atoms): 601 to 1,486 s each on 16 vCPUs (AMD EPYC, Intel Xeon).", "r²SCAN relaxation of the stack in our DFT code, 10 runs (270 atoms): 194 to 520 s each on 16 vCPUs (AMD EPYC, Intel Xeon)."]}